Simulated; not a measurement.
{"formula": "Ba3Ge2P4", "space_group": "C2/c", "property": "relaxed structure and formation energy", "method": {"name": "r²SCAN+rVV10", "program": "dft"}, "notes": ["A learned potential took the relaxation's first steps, and DFT finished it. No distortion of lower symmetry was looked for, except any that an order of spins or orbitals brings, so the crystal may be unstable against one.", "The hull is built from a list of measured and predicted phases of these elements, in the same method. Most of those were relaxed by a learned potential and then loosely by DFT, which in a few left the potential's cell as it was.", "A label such as Ba1 counts that element's sites, in the structure's order.", "The formation energy is relative to bcc Ba, diamond Ge and black P (measured enthalpies usually start from red P or else from white P, which lies higher).", "Our list of phases has no other structure of this formula, so none was compared."], "caution": "Some of these results are doubtful; see the notes after them.", "structure": {"cell": {"a": 9.5, "b": 17.186, "c": 7.557, "beta": 122.03}, "sites": [["Ba", "4e", 0, 0.0578, 0.25], ["Ba", "4e", 0, 0.5648, 0.25], ["Ba", "4e", 0, 0.8093, 0.25], ["Ge", "8f", 0.154, 0.3203, 0.3452], ["P", "8f", 0.2449, 0.1978, 0.2912], ["P", "8f", 0.2448, 0.4294, 0.2547]], "relaxed_in": "r²SCAN+rVV10", "before_relaxation": {"source": "a guess, made by putting other elements into another crystal's structure, and relaxing or resizing it with learned potentials", "space_group": "C2/c", "cell": {"a": 9.507, "b": 17.262, "c": 7.596, "beta": 122.11}, "sites": [["Ba", "4e", 0, 0.056, 0.25], ["Ba", "4e", 0, 0.5638, 0.25], ["Ba", "4e", 0, 0.809, 0.25], ["Ge", "8f", 0.1548, 0.32, 0.3459], ["P", "8f", 0.2442, 0.1975, 0.2928], ["P", "8f", 0.2456, 0.4289, 0.2552]]}}, "values": {"formation_energy_eV_per_atom": -0.937, "energy_above_hull_meV_per_atom": 5, "cohesive_energy_eV_per_atom": 4.16, "band_gap_eV": 0.79, "gap_is_direct": false, "least_direct_gap_eV": 1.01, "density_g_per_cm3": 4.33, "volume_Å3_per_atom": 29.06, "magnetic_order": "none", "dimensions_of_bonding": 3, "is_polar": false, "nearest_neighbours_Å": {"Ge–P": 2.31, "Ba–P": 3.2}, "neighbours": {"Ba1": "6 P (2 at 3.21, 2 at 3.25 and 2 at 3.29 Å) [BaP₆ octahedron, angles 77 to 98°]", "Ba2": "6 P (2 at 3.25, 2 at 3.28 and 2 at 3.46 Å) [BaP₆ octahedron, angles 87 to 97°]", "Ba3": "6 P (2 at 3.20, 2 at 3.23 and 2 at 3.47 Å) [BaP₆ octahedron, angles 77 to 107°]", "Ge": "3 P (1 at 2.31, 1 at 2.39 and 1 at 2.40 Å) and 1 Ge at 2.48 Å [GeP₃, with angles of 97, 116 and 117°]", "P1": "2 Ge at 2.39 and 2.40 Å (83° apart) and 4 Ba at 3.23 to 3.47 Å", "P2": "1 Ge at 2.31 Å and 5 Ba at 3.20 to 3.29 Å"}, "shortest_distances_of_other_pairs_Å": {"Ba–Ge": 3.72}, "lowest_mixture_of_other_formulas": [{"formula": "Ba2GeP2", "space_group": "P2_1/c", "share_of_atoms": 0.556, "formation_energy_eV_per_atom": -1.07, "structure_is_from": "the Materials Project"}, {"formula": "BaGe2P2", "space_group": "P4_2mc", "share_of_atoms": 0.278, "formation_energy_eV_per_atom": -0.64, "structure_is_from": "the Materials Project"}, {"formula": "BaP2", "space_group": "P2_1/c", "share_of_atoms": 0.167, "formation_energy_eV_per_atom": -1.016, "structure_is_from": "the Materials Project"}], "energy_above_that_mixture_meV_per_atom": 5}, "notes_on_the_results": {"notes": ["Through its 6 P, Ba1 shares edges with 9 Ba and 2 Ge, and corners with 4 Ba (Ba–P–Ba 165 to 174°) and 4 Ge. Through its 6 P, Ba2 shares edges with 9 Ba, and corners with 4 Ba (Ba–P–Ba 174 to 175°) and 8 Ge. Through its 6 P, Ba3 shares edges with 8 Ba and 2 Ge, and corners with 4 Ba (Ba–P–Ba 165 to 175°) and 6 Ge. Through its 3 P, Ge shares edges with 2 Ba and 1 Ge, and corners with 9 Ba.", "The relaxed crystal is itself among the listed phases, one built by analogy with a form of Ba₃Si₂As₄.", "No moments survive from a start with parallel spins.", "The band gap is indirect, from a point near k = (0.35, 0, −0.43) to Γ. The least direct gap lies at Γ. Here k is in the reciprocal axes of the conventional cell.", "At its size, the gap in r²SCAN+rVV10 is typically 20 to 40% too narrow, by our tests, and can be under half the real one."], "on_the_method": {"known_error": "On compounds with a large volume per atom in our tests, it missed measured formation enthalpies by 0.06 eV per atom and volumes by 1.7% on average. Its competing phases and elements may have used any of our builds. Put on one zero, their energies agreed within 0.13 meV per atom in nine of ten, but about one magnetic run in fifty ended in another state."}}, "run_times": {"relaxation_and_ground_state": ["The learned potential PET-MAD, first guess at the structure, which DFT may not use (18 atoms): 10 s on 4 vCPUs (AMD EPYC).", "r²SCAN+rVV10 single point, 2 runs (18 atoms): 9 s (3×3×3 k-mesh, spin-polarised) and 12 s (80 k-points) on 16 vCPUs (AMD EPYC).", "r²SCAN+rVV10 relaxation (18 atoms, 36 k-points, 6 steps): 15 s on 16 vCPUs (AMD EPYC).", "r²SCAN+rVV10 single point with band energies, 2 runs (18 atoms, 48 k-points): 13 s (bands at 32 k-points) and 22 s (bands at 98 k-points) on 16 vCPUs (AMD EPYC).", "Together these used 20 vCPU-minutes."]}}